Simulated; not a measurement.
{"formula": "HfTiCu2Sn4", "space_group": "P4mm", "property": "Bader charges", "method": {"name": "r²SCAN, with Bader's analysis of the density", "program": "our DFT code", "known_error": "In our tests on over 100 crystals, our DFT code's and VASP's mean charges of an element differed by 0.01 e in the median, and by about 0.3 e at most, in perchlorates, where our DFT code's match a calculation with all the electrons."}, "notes": ["Sites are numbered by element in the order of the structure's list, and are given only where an element's atoms differ by 0.05 e or more.", "A Bader charge is not an oxidation state: in a salt it's usually smaller, and in an alloy it also counts how the atoms share the space.", "Our own script averages the atoms' charges, and gives any maximum of the density on a bond between two like atoms of a non-metal or metalloid to those atoms.", "Electrons between the atoms, as in an electride, count as an atom's unless the density has a maximum there.", "The values leave out spin–orbit coupling.", "The remaining notes are on the crystal's structure and ground state.", "r²SCAN puts grey tin, the reference for Sn, about 0.1 eV per atom too far below white tin, the metal (against the real difference in Mehl et al., arXiv:2010.07168). So a metal's formation energy can be about 0.1 eV too high for each Sn atom, as our fit to measured intermetallics also finds, with a wide scatter. That changes its energy above the hull only where elemental Sn is a competing phase."], "structure": {"cell": {"a": 4.121, "c": 9.039}, "sites": [["Hf", "1a", 0, 0, 0], ["Ti", "1b", 0.5, 0.5, 0.5009], ["Cu", "2c", 0.5, 0, 0.7468], ["Sn", "1a", 0, 0, 0.57], ["Sn", "1b", 0.5, 0.5, 0.9245], ["Sn", "2c", 0.5, 0, 0.2567]], "relaxed_in": "r²SCAN", "starting_structure": "a calculated one from the Open Quantum Materials Database"}, "values": {"mean_charges_e": {"Hf": 1.39, "Ti": 1.23, "Cu": -0.36, "Sn": -0.48}, "charges_of_unlike_sites_e": {"Sn1": -0.42, "Sn2": -0.56, "Sn3": -0.46}, "mean_basin_volumes_Å3": {"Hf": 16.0, "Ti": 12.5, "Cu": 14.8, "Sn": 23.9}}, "ground_state": {"method": "r²SCAN", "program": "our DFT code", "energy_above_hull_meV_per_atom": 51, "magnetic_order": "none"}, "run_times": {"this_property": ["Our DFT code, r²SCAN single point with Bader charges (8 atoms, 576 k-points): 67 s on 4 vCPUs (Intel Xeon)."]}}